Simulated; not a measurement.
{"formula": "Pt4Cu5Al", "space_group": "P-1", "property": "optical response and colour of a metal", "method": {"name": "r²SCAN", "program": "dft", "known_error": "In our tests on 21 metals, its reflectance near 633 nm missed the measured one by 4 percentage points in the median, but by 19 to 28 in copper, TiN and AuAl₂, and in an earlier test by 38 in VN."}, "notes": ["The spectrum is that of independent particles, without local fields or spin–orbit coupling. The free electrons' damping isn't calculated, but taken as 0.1 eV. The transitions between bands are smeared by 0.1 eV, and their lifetimes, which would smooth peaks and dips, are left out.", "A reflectance is a flat surface's at normal incidence, and the colour is that of its mirror reflection in daylight. They and ε are means over polarisations. The film is free-standing and has that mean ε, and the sunlight is AM1.5G. The sphere is far smaller than the wavelength, and a value for a range is a mean over photon energy.", "r²SCAN puts the filled d bands of Cu too high, so any transitions from them begin too low, in a true metal by some tenths of an eV.", "The lowest plasmon is taken as the first energy at which ε₁ rises through zero with an ε₂ under 2, or under 5 if that zero is sharp."], "structure": {"cell": {"a": 4.427, "b": 5.271, "c": 6.134, "alpha": 76.04, "beta": 74.06, "gamma": 78.96}, "sites": [["Pt", "2i", 0.1849, 0.7947, 0.6114], ["Pt", "2i", 0.386, 0.6032, 0.1983], ["Cu", "1a", 0, 0, 0], ["Cu", "2i", 0.2117, 0.2881, 0.601], ["Cu", "2i", 0.4108, 0.0909, 0.1976], ["Al", "1c", 0, 0.5, 0]], "relaxed_in": "r²SCAN", "starting_structure": "a calculated one from the Alexandria database"}, "values": {"unscreened_plasma_energy_of_free_electrons_eV": 5.82, "least_unscreened_plasma_energy_over_polarisations_eV": 5.32, "polarisation_of_plasmon_and_onset": "in the direction in which the crystal conducts best", "lowest_plasmon_eV": null, "interband_onset_eV": null, "reflectance_percent": {"450 nm": 57, "550 nm": 60, "633 nm": 60, "650 nm": 61}, "permittivity_at_633_nm": {"ε1": -5.1, "ε2": 21}, "interband_ε2": {"0.5 eV": 52, "0.75 eV": 29, "1 eV": 24, "1.25 eV": 22, "1.5 eV": 22, "2 eV": 20, "3 eV": 11, "5 eV": 5.5}, "plasmonic_quality_−ε1/ε2_at_633_nm": 0.24, "colour_CIELAB": {"L*": 82, "a*": -1, "b*": 3, "C*": 3}, "sunlight_absorbed_by_an_opaque_piece_percent": 35, "daylight_through_a_10_nm_film_percent": 23, "width_of_hyperbolic_range_eV": 0.0, "absorption_of_a_small_sphere_in_water_um2_per_um3": {"400 to 700 nm": 17, "700 to 1350 nm": 5.1}, "mean_interband_ε2_from_800_to_2500_nm": 27}, "ground_state": {"method": "r²SCAN", "program": "dft", "energy_above_hull_meV_per_atom": 29, "magnetic_order": "none"}, "notes_on_the_results": {"notes": ["The free electrons' plasma energy is 5.82 eV (6.5 at 35° from a, 5.6 at 57° from a and 5.3 at 35° from c). The plasmon is given for light polarised in the direction in which the crystal conducts best. That polarisation's ε₁ first rises through zero at 5.12 eV, but with an ε₂ of 4.7 that is too damped to count as a plasmon. With such a loss a zero counts only if its width is under a fifth of its energy, and this one's width is 3.82 eV. That polarisation has no plasmon up to 24 eV.", "For light polarised in the direction in which the crystal conducts best, the ε₂ of the transitions between bands is already over 1 at 0.3 eV, the lowest energy that is looked at, so no onset is given.", "At 633 nm, depending on the polarisation, the reflectance runs from 58 to 63%, a contrast of 5 points.", "The absorption of a small sphere of it in water has no strong, clear peak between 0.5 and 5 eV, but rises to 74 μm² per μm³ by 5 eV. The sphere's plasmon needs ε₁ near −3.5 and a small ε₂.", "From 5.09 eV to 7.59 eV, ε₁ is negative for one polarisation and positive for another, and that is the widest of several such stretches. But to count as hyperbolic it has to be larger in size than ε₂ in both, and no such range is 0.05 eV wide. Within that stretch it comes nearest at 5.25 eV, where ε is −0.49 + 5.9i at 28° from c and 0.39 + 4.7i at 25° from b."]}, "run_times": {"this_property": ["r²SCAN single point with independent-particle optics (10 atoms, 486 k-points, 149 bands, k·p interpolation between the k-points): 1.8 min on 16 vCPUs (AMD EPYC)."]}}